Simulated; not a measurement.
{"formula": "Sc5HfAg4", "space_group": "P4/mmm", "property": "electric field gradients and quadrupole couplings", "method": {"name": "r²SCAN", "program": "dft", "known_error": "In our tests on 74 crystals, 83 quadrupole couplings of various elements lay typically 10% from the measured ones, and within 25% four times in five, though small ones can be far off."}, "notes": ["The gradients are for atoms at rest. Vzz is the tensor's principal value of largest size. A coupling is the size of eQVzz/h, for the isotope's tabulated quadrupole moment Q (Stone, IAEA, INDC(NDS)-0833, 2021). A site's number counts its element's sites in the structure's order.", "Spin–orbit coupling is left out, which can move the gradients at and beside Hf. In our tests it moved some heavy elements' by next to nothing, and Bi's in Bi₂Se₃ by over half."], "caution": "Some of these results are doubtful; see the notes after them.", "values": {"sites": {"Sc1": {"Vzz_1e21_V_per_m2": 0.11, "asymmetry": 0.0, "Vzz_axis": "along c", "isotope": "45Sc", "quadrupole_coupling_size_MHz": 0.595, "highest_NQR_line_MHz": 0.128}, "Sc2": {"Vzz_1e21_V_per_m2": -0.14, "asymmetry": 0.0, "Vzz_axis": "along c", "isotope": "45Sc", "quadrupole_coupling_size_MHz": 0.748, "highest_NQR_line_MHz": 0.16}, "Sc3": {"Vzz_1e21_V_per_m2": -0.51, "asymmetry": 0.0, "Vzz_axis": "along c", "isotope": "45Sc", "quadrupole_coupling_size_MHz": 2.7, "highest_NQR_line_MHz": 0.578}, "Hf": {"Vzz_1e21_V_per_m2": 11.0, "asymmetry": 0.0, "isotope": "177Hf", "quadrupole_coupling_size_MHz": 900, "highest_NQR_line_MHz": 193}, "Ag1": {"Vzz_1e21_V_per_m2": -0.12, "asymmetry": 0.0}, "Ag2": {"Vzz_1e21_V_per_m2": -2.15, "asymmetry": 0.0}}}, "structure": {"cell": {"a": 3.342, "c": 18.416}, "sites": [["Sc", "1a", 0, 0, 0], ["Sc", "2g", 0, 0, 0.1909], ["Sc", "2g", 0, 0, 0.3846], ["Hf", "1d", 0.5, 0.5, 0.5], ["Ag", "2h", 0.5, 0.5, 0.0948], ["Ag", "2h", 0.5, 0.5, 0.287]], "relaxed_in": "r²SCAN", "starting_structure": "a calculated one from the Alexandria database"}, "ground_state": {"method": "r²SCAN", "program": "dft", "energy_above_hull_meV_per_atom": 27, "magnetic_order": "none"}, "notes_on_the_results": {"notes": ["At Sc1, a coarser mesh of k-points changes the gradient by 8%.", "At Hf, Ag1 and Ag2, a coarser mesh of k-points may change the gradient by up to a quarter, or by 0.04 × 10²¹ V/m² where it is small."]}, "run_times": {"this_property": ["r²SCAN single point with electric field gradients (10 atoms, 1,944 k-points): 24 s on 16 vCPUs (AMD EPYC).", "r²SCAN single point with electric field gradients (10 atoms, 900 k-points): 44 s on 4 vCPUs (Intel Xeon).", "Together these used 9.3 vCPU-minutes."]}}